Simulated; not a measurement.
{"formula": "Ti3Pd4Sn", "space_group": "Pmma", "property": "relaxed structure and formation energy", "method": {"name": "r²SCAN", "program": "dft", "known_error": "On alloys and other crystals with few anions or none in our tests, it missed measured formation enthalpies by 0.05 eV per atom and volumes by 1.5% on average. Its competing phases and elements may have used any of our builds. Put on one zero, their energies agreed within 0.13 meV per atom in nine of ten, but about one magnetic run in fifty ended in another state."}, "notes": ["A learned potential took the relaxation's first steps, and DFT finished it. No distortion of lower symmetry was looked for, except any that an order of spins or orbitals brings, so the crystal may be unstable against one.", "The values with spin–orbit coupling rest on a further run, with no atom moved and the spins started along c. All the others leave it out.", "The hull is built from a list of measured and predicted phases of these elements, in the same method. Most of those were relaxed by a learned potential and then loosely by DFT, which in a few left the potential's cell as it was.", "In our tests the cohesive energies of 22 transition metals missed by 0.4 eV per atom on average, and a compound carries its elements' errors in proportion.", "The states at the Fermi level are averaged over about 0.1 eV.", "A label such as Ti1 counts that element's sites, in the structure's order.", "The formation energy is relative to ω-Ti (lower in r²SCAN than its usual form), fcc Pd (ferromagnetic in r²SCAN, unlike the real metal; the moments lower that metal by about 10 meV per Pd atom) and grey Sn.", "Our list of phases has no other structure of this formula, so none was compared.", "r²SCAN puts grey tin, the reference for Sn, about 0.1 eV per atom too far below white tin, the metal (against the real difference in Mehl et al., arXiv:2010.07168). So a metal's formation energy can be about 0.1 eV too high for each Sn atom, as our fit to measured intermetallics also finds, with a wide scatter. That changes its energy above the hull only where elemental Sn is a competing phase.", "r²SCAN can give a metal moments that are too large, or that the real one lacks, and can choose the wrong order."], "caution": "Some of these results are doubtful; see the notes after them.", "structure": {"cell": {"a": 9.31, "b": 5.734, "c": 4.813}, "sites": [["Ti", "2a", 0, 0, 0], ["Ti", "2e", 0.25, 0, 0.3976], ["Ti", "2f", 0.25, 0.5, 0.4072], ["Pd", "4h", 0, 0.2431, 0.5], ["Pd", "4k", 0.25, 0.2425, 0.8809], ["Sn", "2b", 0, 0.5, 0]], "relaxed_in": "r²SCAN", "before_relaxation": {"source": "a calculated one from the Alexandria database", "space_group": "Pmma", "cell": {"a": 9.418, "b": 5.73, "c": 4.844}, "sites": [["Ti", "2a", 0, 0, 0], ["Ti", "2e", 0.25, 0, 0.4088], ["Ti", "2f", 0.25, 0.5, 0.4123], ["Pd", "4h", 0, 0.242, 0.5], ["Pd", "4k", 0.25, 0.2406, 0.8923], ["Sn", "2b", 0, 0.5, 0]]}}, "values": {"formation_energy_eV_per_atom": -0.533, "energy_above_hull_meV_per_atom": 89, "cohesive_energy_eV_per_atom": 4.75, "band_gap_eV": 0.0, "states_at_fermi_level_per_eV_per_atom": 0.82, "unenhanced_sommerfeld_coefficient_mJ_per_K2_per_mol_of_atoms": 1.94, "density_g_per_cm3": 8.89, "volume_Å3_per_atom": 16.06, "magnetic_order": "antiferromagnetic", "kind_of_order_is_decided_in_this_method": true, "net_moment_μB_per_formula_unit": 0.0, "formation_energy_with_spin_orbit_eV_per_atom": -0.531, "band_gap_with_spin_orbit_eV": 0.0, "states_at_fermi_level_with_spin_orbit_per_eV_per_atom": 0.82, "dimensions_of_bonding": 3, "is_polar": false, "nearest_neighbours_Å": {"Ti–Pd": 2.71, "Pd–Sn": 2.82}, "neighbours": {"Ti1": "8 Pd (4 at 2.77 and 4 at 2.78 Å), 2 Sn at 2.87 Å and 2 Ti at 3.01 Å [cuboctahedron]", "Ti2": "8 Pd (2 at 2.71, 4 at 2.76 and 2 at 2.85 Å) and 4 Ti (2 at 2.87 and 2 at 3.01 Å) [anticuboctahedron]", "Ti3": "8 Pd (2 at 2.72, 4 at 2.79 and 2 at 2.93 Å), 2 Ti at 2.87 Å and 2 Sn at 3.04 Å [anticuboctahedron]", "Pd1": "6 Ti (2 at 2.76, 2 at 2.78 and 2 at 2.79 Å), 4 Pd (1 at 2.79, 1 at 2.95 and 2 at 2.96 Å) and 2 Sn at 2.82 Å [cuboctahedron]", "Pd2": "6 Ti at 2.71 to 2.93 Å, 4 Pd (1 at 2.78, 1 at 2.95 and 2 at 2.96 Å) and 2 Sn at 2.82 Å [anticuboctahedron]", "Sn": "8 Pd at 2.82 Å and 4 Ti (2 at 2.87 and 2 at 3.04 Å) [cuboctahedron]"}, "lowest_mixture_of_other_formulas": [{"formula": "Ti2Pd3", "space_group": "Cmcm", "share_of_atoms": 0.625, "formation_energy_eV_per_atom": -0.616, "structure_is_from": "the Materials Project"}, {"formula": "TiPdSn", "space_group": "F-43m", "share_of_atoms": 0.375, "formation_energy_eV_per_atom": -0.635, "structure_is_from": "the Materials Project"}], "energy_above_that_mixture_meV_per_atom": 89}, "notes_on_the_results": {"notes": ["In its magnetic order, a distortion shifts atoms by up to 0.04 Å, which is averaged out in the structure that is given."]}, "run_times": {"relaxation_and_ground_state": ["The learned potential PET-MAD, first guess at the structure, which DFT may not use (16 atoms): 13 s on 4 vCPUs (Intel Xeon).", "r²SCAN single point, 2 runs (16 atoms): 19 s (120 k-points, light settings) and 24 s (36 k-points, spin-polarised) on 4 vCPUs (Intel Xeon).", "r²SCAN single point, 38 runs (spin-polarised): from 15 s (16 atoms, 120 k-points, light settings) to 4.3 min (32 atoms, 72 k-points, light settings) on 16 vCPUs, summing to 42 min.", "r²SCAN relaxation, 3 runs (spin-polarised): from 31 s (16 atoms, 144 k-points, 8 steps) to 3.0 min (32 atoms, 72 k-points, 11 steps) on 16 vCPUs, summing to 6.5 min.", "r²SCAN single point, 3 runs (16 atoms, 120 k-points, spin-polarised, light settings): 89 s to 7.3 min each on 16 vCPUs (Intel Xeon), summing to 15 min.", "r²SCAN relaxation (16 atoms, 144 k-points, spin-polarised, 6 steps): 4.0 min on 16 vCPUs (Intel Xeon).", "r²SCAN single point with band energies (32 atoms, 192 k-points, bands at 161 k-points, spin-polarised): 3.2 min on 16 vCPUs (Intel Xeon).", "r²SCAN single point with density of states (32 atoms, 40 k-points, 320-point k-mesh for the density of states, spin-polarised): 92 s on 16 vCPUs (Intel Xeon).", "r²SCAN+SOC single point with density of states (32 atoms, 40 k-points, 320-point k-mesh for the density of states): 11 min on 16 vCPUs (Intel Xeon).", "Together these used 23 vCPU-hours."]}}